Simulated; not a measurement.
{"formula": "CaHf4N6", "space_group": "Cmcm", "property": "orbital make-up of the electronic states", "method": {"name": "r²SCAN, with Löwdin's projections of the states", "program": "our DFT code", "known_error": "In our tests on 61 crystals, our DFT code and VASP agreed within 0.05 eV on a centre and 1 point on a share nine times in ten, but another choice of orbitals often changes a share by 10 to 60% of itself, and typically moves a centre by 0.1 eV, or by 0.3 for an early metal's d and 0.7 for a metal's p."}, "notes": ["Our DFT code projects the states on free atoms' orbitals, made orthogonal by Löwdin's method, and our own script averages over energy, so counts and shares are approximate.", "A shell's centre is the mean energy of the middle 80% of its filled states, over all its element's atoms, and its marks are the means around their 10% and 90% points. Its count includes its share of the bonds, so a formally empty shell has one too.", "What a shell has below the lowest energy that is counted, as in the 2s bands of N, O and F, is left out, so its count can be short.", "Energies are from the valence-band top, and states are counted down to −12 eV. A shell may have gaps between its marks, so its centre is a mean and needn't be a level. Weight in a distant band can pull a mark far out, and the centre too.", "The shares of the highest filled and the lowest empty state are means over any states that are degenerate with them. Those within 0.3 eV can differ, since a flatter band nearby can outweigh that state.", "The rest of the states lies in shells that aren't named, such as most elements' outer s, or in no orbital, as between the atoms. Most metals' empty p shells aren't projected on, so their neighbours' counts and shares take in part of that weight.", "The empty d shell of Ca is projected on for the shares, and not for the counts.", "The d shell of Ca is wide enough to take in part of the neighbours' states, so its weight in the filled states can be too high.", "These states are calculated without spin–orbit coupling, which would split Hf 5d."], "values": {"filled_shells": {"Hf 5d": {"electrons_per_atom": 2.0, "centre_eV": -3.04, "lower_mark_eV": -4.8, "upper_mark_eV": -1.3}, "N 2p": {"electrons_per_atom": 4.3, "centre_eV": -2.38, "lower_mark_eV": -4.4, "upper_mark_eV": -0.7}}, "shares_within_0.3_eV_of_the_valence_band_top_percent": {"N 2p": 83, "Hf 5d": 11, "Ca 3d": 3, "the rest": 3}, "shares_within_0.3_eV_of_the_conduction_band_bottom_percent": {"Hf 5d": 59, "N 2p": 34, "Ca 3d": 3, "the rest": 4}, "shares_of_the_highest_filled_state_percent": {"N 2p": 82, "Hf 5d": 12, "Ca 3d": 4, "the rest": 2}, "shares_of_the_lowest_empty_state_percent": {"Hf 5d": 56, "N 2p": 35, "Ca 3d": 6, "the rest": 3}}, "structure": {"cell": {"a": 3.177, "b": 10.59, "c": 16.545}, "sites": [["Ca", "4c", 0, 0.1526, 0.25], ["Hf", "8f", 0, 0.103, 0.641], ["Hf", "8f", 0, 0.3683, 0.5484], ["N", "4a", 0, 0, 0], ["N", "4c", 0, 0.8158, 0.25], ["N", "8f", 0, 0.2659, 0.0791], ["N", "8f", 0, 0.4727, 0.6539]], "relaxed_in": "r²SCAN", "starting_structure": "a calculated one from the Alexandria database"}, "ground_state": {"method": "r²SCAN", "program": "our DFT code", "energy_above_hull_meV_per_atom": 0, "magnetic_order": "none"}, "notes_on_the_results": {"notes": ["The remaining notes are on the crystal's structure and ground state.", "At its size, the gap in r²SCAN is typically 20 to 40% too narrow, by our tests, and can be under half the real one."]}, "run_times": {"this_property": ["Our DFT code, r²SCAN single point with density of states, 2 runs (22 atoms, 192 k-points, 1,296-point k-mesh for the density of states): 84 to 88 s each on 16 vCPUs (AMD EPYC).", "Of these, the runs added for the analysis of the shells (methods run: r²SCAN) used 23 vCPU-minutes.", "Of these, the runs added for the analysis of the band edges (methods run: r²SCAN) used 22 vCPU-minutes.", "A calculation may also rest on runs that weren't added for it."]}}